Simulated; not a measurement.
{"property": "adsorption energy beyond DFT", "adsorbate": "AlCl3", "adsorbate_name": "aluminium trichloride", "adsorbate_formula": "AlCl3", "surface": "bare hexagonal La₂O₃(0001)", "series": ["Adsorption of the methylaluminium chlorides on bare hexagonal La₂O₃(0001), changing the number of Cl", "Adsorption of compounds of Al on bare hexagonal La₂O₃(0001), changing the ligands", "Adsorption of AlCl3 on bare oxides, changing the oxide", "Adsorption of AlCl3 on hexagonal La₂O₃(0001), changing how the surface is ended"], "definition": "The energy of the slab with one adsorbate, less those of the relaxed clean slab and the free adsorbate, so that a negative one means binding. It has no zero-point, thermal or spin–orbit term.", "slab": "The slab was cut from the bulk crystal, with 2 layers of five planes, of which the lowest is held. Its back is bare and relaxed. Its cell has 54 O and 36 La, and one adsorbate on one side, which is 0.83 per nm².", "structures": "A value beyond DFT is from single points on r²SCAN+rVV10's lattice and structures, and not at its own minimum. The structure with the adsorbate is the lowest found in which it stays whole, from poses that learned potentials proposed. Its Al is bonded to 1 O of the surface; 3 of its Cl are each bonded to 1 La of the surface.", "methods": {"RPA": "Exact exchange and the RPA's correlation on PBEsol's orbitals, with PAW, cutoffs of 570 eV for the orbitals and 200 eV for the response, and the DFT code's own corrections for that cutoff and for the mesh. It takes the whole slab, without spin, in a cell 24 Å high, with the Γ point, and the free adsorbate in a box. rSE adds renormalised single excitations.", "the functionals": "Plane-wave PAW DFT, with a dipole correction and Gaussian smearing of 0.01 eV, extrapolated to none. r²SCAN+rVV10 relaxed the slabs at a cutoff of 570 eV with the Γ point. rev-vdW-DF2, RPBE-D3, HSE06-D3 and ωB97M-V are self-consistent single points on those structures, at 510 eV (570 for ωB97M-V). D3 is the dftd3 library's, with zero damping for RPBE and Becke–Johnson damping for HSE06. The free adsorbate is in a box, at Γ. The DFT code's cutoffs are the middle of a smooth edge, and its single points have its search for lower electronic states. The slab's runs have no spin, and that with the adsorbate was tested for a magnetic state."}, "known_errors": {"beyond DFT": "This sort of face and adsorbate is unchecked against measurements. Against 13 measured energies of small molecules on bare TiO₂, RPA+rSE erred by 0.23 eV (29%) on average, nearly all by binding too strongly, which missed our marks; RPA erred by 0.06 eV (8%) on average, which met our marks; r²SCAN+rVV10 erred by 0.14 eV (18%) in the same cases. rSE can overshoot in bonds to a metal with an empty d shell. In 76 adsorptions on covalent faces, mostly weak ones (with a median of 0.4 eV), correcting a cluster to CCSD(T) moved RPA+rSE by 0.03 eV (6%) on average, and the RPA alone lay 0.09 eV (17%) from the result. In tests of convergence alone, a finer mesh or a higher response cutoff moved the RPA by 0.01 eV (1%) on average.", "the functionals": "Against 25 measured energies of small molecules on bare MgO, TiO₂ and ZnO, r²SCAN+rVV10 passed our check. It missed them by 0.12 eV on average (20% of their mean), always binding too strongly, and changes between like cases by 0.08 eV (23%). The other methods' errors in the energies were 9% in rev-vdW-DF2, 17% in RPBE-D3, 24% in HSE06-D3 and 19% in ωB97M-V. None of those adsorbates had Al or Cl, so this case counts as unchecked. In 76 adsorptions of molecules on silicon and, less often, its oxide and nitride, mostly weak ones, the mean differences from our values corrected to CCSD(T) were 8% (0.05 eV) for r²SCAN+rVV10, 10% for rev-vdW-DF2, 12% for ωB97M-V, 15% for RPBE-D3 and 17% for HSE06-D3. In 70 random cases, two searches that were at least as thorough as this one differed by over 0.05 eV in five (by up to 1.2 eV, or about 50%), and in a sixth only one of them found a minimum with the molecule whole. So a lower structure is missed in a few per cent or more. In 25 cases, 1.3 to 2 times the area moved the energy by 0.02 eV on average (1%), and 0.19 at most. In 27 cases on nine crystalline faces, a slab half as thick again moved it by 0.01 eV on average (1%) and 0.08 at most, but on rutile TiO₂(110) the thickness moved it by up to 0.3 eV (12%)."}, "notes": ["The energies count from a single molecule, but its vapour can be largely dimers or larger clusters, from which it would bind less strongly."], "adsorption_energy_eV": {"RPA+rSE": -3.34, "RPA": -3.38, "r²SCAN+rVV10": -3.59, "rev-vdW-DF2": -3.17, "RPBE-D3": -2.92, "HSE06-D3": -3.94, "ωB97M-V": -3.63}, "agreement": "All the methods agree on the sign.", "parts_of_RPA+rSE_eV": {"without_correlation": -2.82, "RPA_correlation": -0.56, "single_excitations": 0.04}, "structure": {"about": "In Å, from the slab's nearest atom, with z along the outward normal.", "cell_ang": [[11.786, 0.0, 0.0], [-5.893, 10.207, 0.0], [0.0, 0.0, 31.0]], "adsorbate": ["Al 0.00 0.00 1.74", "Cl -1.80 -1.03 2.31", "Cl 0.00 2.07 2.31", "Cl 1.79 -1.04 2.31"], "nearest_atoms_of_the_slab": ["O 0.00 0.00 0.00", "La 2.03 -1.18 -0.86", "La 0.00 2.35 -0.86", "La -2.03 -1.17 -0.86", "O 1.97 -3.43 -0.37", "O 1.99 3.43 -0.37", "O -3.96 0.01 -0.36", "O 3.96 0.01 -0.37", "O -1.99 3.42 -0.37", "O -1.97 -3.43 -0.37"]}, "run_times": ["the RPA on PBEsol's orbitals, in the DFT code (94 atoms): 72 s on one H100.", "the RPA on PBEsol's orbitals, in the DFT code (90 atoms): 57 s on one H200.", "the RPA on PBEsol's orbitals, for the free adsorbate, in the DFT code (4 atoms): 21 s on one H100."]}